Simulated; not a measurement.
{"material": "amorphous SiO₂/largely crystalline HfO₂ with an oxide layer of 75% Li and 25% Mo", "family": "dipole layers between amorphous silica and largely crystalline hafnia", "design": {"dopant": "Mo", "codopant": "Li", "share": 75}, "added_cations_1e14_per_cm2": {"Li": 5.44, "Mo": 1.81}, "method": "Learned potentials made this structure. NEP89 quenched the two films, and PET-MAD relaxed them, and then, with every mass set to 25 u, melted the middle of the stack at 5000 K, held it at 3200 K for 4.5 ps, cooled it to 1400 K in 9 ps and then to 100 K, and relaxed it. r²SCAN at 500 eV (PAW, Γ point, dipole correction) then relaxed it for up to 12 steps, towards 0.12 eV/Å. Atoms tagged 0 stayed where the potentials put them, and those tagged 2 moved as one body. The undoped stacks' and crystalline oxides' values were calculated beforehand in the DFT code, with the same PAW files. A threshold shift is the vacuum step of a blank, which is the same stack with a layer of HfO₂, less this stack's.", "check_against_measurements": "This method missed its check: for six elements, differences between mean shifts were 0.32 V off, where 0.25 was allowed and predicting no change gives 0.44. That supports a large change's direction, and not its size. The other quantities are unchecked. No measured shift was compared for Li. No measured shift was compared for Mo.", "limits": "There is no silicon channel, gate metal or fixed charge, and the layer was put at the interface by hand. The potentials have no explicit long-range electrostatics. PET-MAD's energies favour large dipoles more than r²SCAN's do, so it probably exaggerates differences between layers. The slab's free faces can set its gap. The melt's height is fixed by an assumed volume for each oxide, which the added thickness mostly repeats.", "note": "This is one small glass. Its step scatters from glass to glass by 0.6 to 1.2 V, depending on the layer, so only the mean of many is a prediction. A state's shares are as the DFT code divides it among the atoms, and another division would give other shares.", "zero_of_the_shifts": "The blank only adds HfO₂ to HfO₂, which should shift nothing, yet its vacuum step lies 0.26 ± 0.05 V from that of the stack with no layer, for an unknown cause. So the zero of these shifts is unsure by about that much, and those from the blank were mostly more negative than the measured ones.", "threshold_shift_of_all_cells_V": {"mean": -0.818, "standard_error": 0.082, "cells": 128, "mean_from_the_stack_with_no_layer": -0.553}, "r2SCAN": {"vacuum_step_hafnia_less_silica_eV": -1.243, "slab_gap_eV": 1.63, "highest_filled_state_shares": {"O": 0.93, "Si": 0.02, "Hf": 0.0, "Li": 0.04, "Mo": 0.0}, "lowest_empty_state_shares": {"O": 0.34, "Si": 0.0, "Hf": 0.04, "Li": 0.0, "Mo": 0.61}, "threshold_shift_V": -0.533, "largest_force_left_eV_per_angstrom": 0.404, "dopants": {"Li": {"effective_coordination_number": 2.97, "oxygen_bond_angstrom": 1.979, "share_of_its_oxygens_on_Si": 0.69, "share_of_its_oxygens_on_Hf": 0.25}, "Mo": {"effective_coordination_number": 4.5, "oxygen_bond_angstrom": 1.867, "share_of_its_oxygens_on_Si": 0.27, "share_of_its_oxygens_on_Hf": 0.45}}, "Si_O_Si_bridges": 41, "oxygens_on_one_Si": 14, "O_O_bonds": 0}, "structure_from_the_learned_potentials": {"cell_angstrom": [10.5, 10.5, 29.0], "elements": "O O Si O Si Si Si O O O O Si O O O O O O O Si O Si O Si O Si Si O O Si O Si O O O O O Si O O Si O Si Si O O Si O O O O Si Si O O O Si O Si O O O O O O O O Si O Si Si O O O O O Hf O O Hf Hf Hf O O Hf O O O O O Hf O O Hf Hf Hf Hf O O O O O Hf O Hf O O O Hf O O O O O O O Hf Hf Hf Hf Hf O Hf Hf O O O O O O Hf O O Hf O O O Hf O O Hf O O O Li Mo O O Li O O Li O Li O Li Li O O O Mo", "tags": "10101110010010010110101010010010010000111011101000000100111001110110001011212111111121122221121212111121122121122222111111212111111121111221111111111111111111111", "positions_angstrom": [[3.688, 1.393, 10.295], [4.858, 1.587, 7.911], [4.953, 6.816, 9.86], [4.294, 5.002, 6.99], [8.911, 1.0, 11.316], [0.104, 10.027, 13.55], [9.208, 7.371, 14.16], [9.667, 4.363, 6.394], [8.791, 8.791, 8.537], [0.74, 0.469, 14.765], [9.619, 6.216, 8.057], [8.195, 3.984, 7.015], [4.12, 5.851, 10.818], [8.882, 0.385, 5.443], [7.023, 5.058, 6.659], [9.777, 0.577, 12.631], [2.601, 3.229, 6.178], [5.999, 4.885, 13.328], [6.706, 3.759, 10.929], [2.325, 1.642, 6.279], [4.943, 4.408, 15.844], [7.65, 1.052, 6.288], [5.135, 10.166, 12.25], [9.894, 7.629, 8.794], [4.268, 3.285, 12.017], [5.708, 5.776, 7.246], [1.197, 8.036, 6.518], [0.553, 5.452, 12.42], [0.794, 8.129, 8.115], [0.125, 5.529, 6.964], [5.784, 7.978, 10.567], [8.999, 10.402, 8.543], [2.305, 1.253, 7.882], [10.496, 3.7, 14.34], [0.942, 1.291, 5.536], [7.701, 0.554, 7.84], [5.988, 5.991, 8.834], [3.509, 1.893, 8.789], [2.977, 0.896, 12.782], [9.084, 7.169, 12.556], [2.014, 10.397, 15.665], [0.524, 9.231, 5.665], [3.123, 2.116, 11.709], [6.378, 0.569, 12.72], [9.034, 2.609, 11.057], [8.339, 3.732, 8.612], [0.739, 5.14, 14.098], [3.242, 3.494, 8.798], [4.696, 9.592, 7.355], [5.389, 7.23, 6.585], [7.774, 2.646, 6.236], [4.857, 0.524, 6.653], [4.173, 8.086, 7.262], [8.987, 5.113, 10.813], [3.883, 7.493, 8.756], [3.593, 0.827, 5.67], [8.19, 3.824, 10.266], [5.565, 1.695, 15.781], [9.894, 6.246, 11.518], [1.544, 5.079, 7.624], [6.196, 0.616, 5.755], [7.397, 0.487, 11.436], [2.234, 5.009, 14.692], [10.29, 7.28, 10.337], [0.556, 6.672, 5.897], [9.485, 0.303, 10.008], [1.452, 9.65, 17.019], [10.387, 0.167, 6.023], [2.803, 8.039, 6.402], [2.924, 4.26, 7.393], [5.841, 3.591, 12.344], [10.269, 0.291, 7.633], [7.383, 4.968, 16.778], [8.374, 1.369, 20.677], [5.972, 4.674, 21.734], [4.752, 9.581, 17.194], [1.697, 6.42, 22.71], [4.389, 3.01, 17.74], [1.277, 9.251, 12.788], [1.469, 6.303, 18.927], [3.56, 8.117, 16.704], [6.317, 5.796, 15.226], [3.071, 9.282, 10.812], [8.465, 8.137, 20.741], [9.382, 1.171, 22.488], [9.814, 9.716, 18.687], [2.985, 0.993, 18.923], [5.97, 1.173, 21.741], [8.168, 2.921, 22.835], [3.027, 8.172, 22.672], [6.86, 6.426, 21.115], [4.951, 7.047, 15.863], [1.423, 3.243, 16.926], [1.697, 9.917, 22.714], [3.951, 8.155, 20.779], [6.861, 2.922, 21.116], [1.403, 2.955, 18.993], [8.166, 6.415, 22.831], [4.919, 6.408, 20.249], [8.107, 2.598, 15.344], [9.89, 6.41, 18.049], [0.452, 7.981, 19.51], [9.384, 4.672, 22.475], [2.352, 6.352, 17.06], [3.062, 4.481, 16.583], [3.023, 1.169, 22.661], [10.446, 2.913, 21.772], [7.755, 7.107, 14.734], [6.861, 9.923, 21.119], [8.418, 4.683, 20.726], [2.428, 6.395, 20.81], [8.166, 9.917, 22.841], [10.445, 6.419, 21.775], [10.444, 9.917, 21.784], [5.97, 8.173, 21.742], [0.657, 4.666, 23.548], [3.957, 4.663, 20.804], [3.954, 1.144, 20.856], [6.257, 3.272, 17.113], [7.34, 0.829, 15.678], [4.335, 0.991, 17.317], [6.923, 1.317, 17.712], [9.382, 8.172, 22.484], [8.705, 4.752, 18.677], [3.025, 4.673, 22.66], [2.952, 8.18, 18.842], [4.863, 2.891, 20.409], [2.403, 9.875, 20.858], [8.427, 8.366, 17.182], [9.258, 0.652, 16.539], [10.039, 2.506, 15.952], [4.883, 9.912, 20.32], [0.657, 1.172, 23.557], [8.718, 0.9, 18.687], [1.824, 2.955, 11.419], [7.031, 3.536, 19.047], [0.295, 4.568, 19.358], [1.696, 2.918, 22.708], [0.656, 8.166, 23.556], [7.481, 9.841, 19.252], [1.347, 9.857, 19.084], [2.407, 2.896, 20.818], [0.377, 1.251, 19.17], [2.864, 4.642, 18.873], [5.888, 8.305, 12.326], [3.182, 9.448, 12.482], [6.292, 2.165, 13.015], [2.871, 1.177, 16.029], [4.09, 5.993, 12.627], [10.375, 6.386, 14.742], [7.607, 6.563, 19.14], [9.965, 9.411, 16.465], [2.86, 9.184, 15.023], [5.088, 9.659, 10.232], [7.061, 10.332, 13.982], [0.226, 3.295, 12.147], [2.957, 4.451, 10.604], [3.969, 7.951, 12.965], [9.708, 8.942, 14.402], [9.363, 3.002, 17.766], [8.98, 7.933, 18.755]]}, "structure_after_r2SCAN": {"cell_angstrom": [10.5, 10.5, 29.0], "elements": "O O Si O Si Si Si O O O O Si O O O O O O O Si O Si O Si O Si Si O O Si O Si O O O O O Si O O Si O Si Si O O Si O O O O Si Si O O O Si O Si O O O O O O O O Si O Si Si O O O O O Hf O O Hf Hf Hf O O Hf O O O O O Hf O O Hf Hf Hf Hf O O O O O Hf O Hf O O O Hf O O O O O O O Hf Hf Hf Hf Hf O Hf Hf O O O O O O Hf O O Hf O O O Hf O O Hf O O O Li Mo O O Li O O Li O Li O Li Li O O O Mo", "tags": "10101110010010010110101010010010010000111011101000000100111001110110001011212111111121122221121212111121122121122222111111212111111121111221111111111111111111111", "positions_angstrom": [[3.62, 1.384, 10.299], [4.858, 1.587, 7.911], [4.931, 6.81, 9.868], [4.294, 5.002, 6.99], [8.81, 1.135, 11.26], [-0.041, 10.091, 13.428], [8.759, 7.633, 13.958], [9.667, 4.363, 6.394], [8.791, 8.791, 8.537], [0.395, 0.597, 14.614], [9.619, 6.216, 8.057], [8.195, 3.984, 7.015], [4.063, 5.824, 10.771], [8.882, 0.385, 5.443], [7.023, 5.058, 6.659], [9.746, 0.667, 12.466], [2.601, 3.229, 6.178], [5.704, 5.166, 13.293], [6.668, 3.88, 10.995], [2.325, 1.642, 6.279], [4.434, 5.222, 15.811], [7.65, 1.052, 6.288], [5.128, 10.302, 12.459], [9.894, 7.629, 8.794], [4.278, 3.234, 12.01], [5.708, 5.776, 7.246], [1.197, 8.036, 6.518], [0.4, 5.788, 12.398], [0.794, 8.129, 8.115], [0.125, 5.529, 6.964], [5.699, 7.96, 10.674], [8.999, 10.402, 8.543], [2.305, 1.253, 7.882], [10.283, 3.99, 14.184], [0.942, 1.291, 5.536], [7.701, 0.554, 7.84], [5.988, 5.991, 8.834], [3.509, 1.893, 8.789], [2.877, 0.979, 12.783], [8.76, 7.341, 12.365], [1.699, 10.954, 15.533], [0.524, 9.231, 5.665], [3.072, 2.174, 11.688], [6.343, 0.771, 12.844], [8.984, 2.731, 11.03], [8.339, 3.732, 8.612], [0.385, 5.504, 14.031], [3.242, 3.494, 8.798], [4.696, 9.592, 7.355], [5.389, 7.23, 6.585], [7.774, 2.646, 6.236], [4.857, 0.524, 6.653], [4.173, 8.086, 7.262], [8.901, 5.25, 10.723], [3.883, 7.493, 8.756], [3.593, 0.827, 5.67], [8.12, 3.925, 10.252], [5.053, 2.517, 15.764], [9.718, 6.419, 11.457], [1.544, 5.079, 7.624], [6.196, 0.616, 5.755], [7.284, 0.697, 11.509], [1.801, 5.606, 14.769], [10.284, 7.4, 10.332], [0.556, 6.672, 5.897], [9.364, 0.377, 9.993], [1.252, 10.308, 16.98], [10.387, 0.167, 6.023], [2.803, 8.039, 6.402], [2.924, 4.26, 7.393], [5.742, 3.825, 12.392], [10.269, 0.291, 7.633], [6.864, 5.873, 16.845], [7.79, 2.283, 20.625], [5.374, 5.589, 21.686], [4.244, 10.536, 17.328], [1.099, 7.336, 22.663], [3.874, 3.836, 17.714], [1.21, 9.262, 12.849], [0.916, 7.274, 18.89], [3.223, 8.938, 16.886], [5.811, 6.569, 15.293], [3.103, 9.273, 11.048], [7.892, 9.06, 20.682], [8.784, 2.087, 22.441], [9.34, 10.622, 18.227], [2.403, 1.858, 18.839], [5.372, 2.089, 21.693], [7.57, 3.837, 22.787], [2.429, 9.087, 22.624], [6.262, 7.341, 21.068], [4.695, 7.862, 16.211], [0.892, 4.112, 16.983], [1.1, 10.833, 22.666], [3.378, 9.069, 20.779], [6.263, 3.838, 21.068], [0.653, 3.931, 19.025], [7.568, 7.331, 22.783], [4.333, 7.313, 20.202], [7.594, 3.792, 15.416], [9.316, 7.371, 17.964], [-0.144, 8.96, 19.456], [8.786, 5.587, 22.428], [1.888, 7.224, 17.051], [2.57, 5.317, 16.659], [2.425, 2.085, 22.614], [9.848, 3.829, 21.724], [7.214, 7.662, 14.348], [6.263, 10.839, 21.071], [7.791, 5.601, 20.702], [1.838, 7.298, 20.777], [7.568, 10.833, 22.794], [9.847, 7.334, 21.727], [9.846, 10.833, 21.736], [5.372, 9.089, 21.695], [0.06, 5.582, 23.5], [3.356, 5.571, 20.769], [3.343, 2.056, 20.792], [5.773, 4.108, 17.129], [6.894, 1.923, 15.426], [3.655, 1.882, 17.158], [6.68, 2.247, 17.503], [8.785, 9.087, 22.436], [8.132, 5.73, 18.69], [2.427, 5.589, 22.612], [2.438, 9.004, 18.89], [4.263, 3.803, 20.361], [1.814, 10.781, 20.804], [7.723, 9.19, 17.113], [8.912, 1.689, 16.208], [9.491, 3.523, 16.011], [4.31, 10.826, 20.281], [0.059, 2.087, 23.51], [8.249, 1.781, 18.674], [1.79, 3.055, 11.414], [6.484, 4.399, 19.028], [-0.299, 5.629, 19.424], [1.098, 3.834, 22.661], [0.058, 9.081, 23.508], [7.02, 10.752, 19.227], [0.843, 10.781, 18.968], [1.791, 3.792, 20.771], [-0.17, 2.087, 19.25], [2.25, 5.5, 18.863], [5.984, 8.297, 12.445], [3.139, 9.533, 12.708], [6.313, 2.431, 13.211], [2.286, 1.924, 15.778], [4.157, 6.167, 12.549], [9.726, 6.517, 14.67], [7.035, 7.49, 19.113], [9.294, 10.29, 16.13], [2.729, 9.802, 15.017], [5.003, 9.678, 10.448], [7.025, 10.811, 14.228], [0.213, 3.264, 12.284], [2.765, 4.557, 10.533], [4.019, 8.083, 13.271], [9.424, 9.104, 14.214], [8.952, 3.913, 17.968], [8.412, 8.904, 18.653]]}, "run_times": ["melt and quench of 2 cells with the learned potential PET-MAD, 64 runs (161 atoms): 2,026 to 5,312 s each on 4 vCPUs (AMD EPYC, Intel Xeon).", "r²SCAN relaxation, 128 runs (161 atoms): 101 to 1,311 s each on 16 vCPUs (AMD EPYC, Intel Xeon).", "HSE06 single point, 4 runs (161 atoms): 416 to 1,036 s each on 16 vCPUs (AMD EPYC, Intel Xeon)."]}